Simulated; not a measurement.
{"formula": "Cs6InP3", "space_group": "P2_1/m", "property": "relaxed structure and formation energy", "method": {"name": "r²SCAN+rVV10", "program": "dft"}, "notes": ["A learned potential took the relaxation's first steps, and DFT finished it. No distortion of lower symmetry was looked for, except any that an order of spins or orbitals brings, so the crystal may be unstable against one.", "The hull is built from a list of measured and predicted phases of these elements, in the same method. Most of those were relaxed by a learned potential and then loosely by DFT, which in a few left the potential's cell as it was.", "A label such as Cs1 counts that element's sites, in the structure's order.", "The formation energy is relative to bcc Cs, fcc In and black P (measured enthalpies usually start from red P or else from white P, which lies higher).", "Our list of phases has no other structure of this formula, so none was compared.", "The gap in r²SCAN+rVV10 is typically 20 to 30% too narrow, by our tests."], "structure": {"cell": {"a": 10.2, "b": 6.23, "c": 11.86, "beta": 101.48}, "sites": [["Cs", "2e", 0.0388, 0.25, 0.0744], ["Cs", "2e", 0.0565, 0.25, 0.4545], ["Cs", "2e", 0.3717, 0.25, 0.9849], ["Cs", "2e", 0.3866, 0.25, 0.3254], ["Cs", "2e", 0.4062, 0.25, 0.6389], ["Cs", "2e", 0.7461, 0.25, 0.217], ["In", "2e", 0.8291, 0.25, 0.7228], ["P", "2e", 0.0801, 0.25, 0.7709], ["P", "2e", 0.6902, 0.25, 0.88], ["P", "2e", 0.7106, 0.25, 0.5142]], "relaxed_in": "r²SCAN+rVV10", "before_relaxation": {"source": "a guess, made by putting other elements into another crystal's structure, and relaxing or resizing it with learned potentials", "space_group": "P2_1/m", "cell": {"a": 10.389, "b": 6.248, "c": 11.989, "beta": 101.45}, "sites": [["Cs", "2e", 0.0291, 0.25, 0.0756], ["Cs", "2e", 0.0609, 0.25, 0.457], ["Cs", "2e", 0.3642, 0.25, 0.9811], ["Cs", "2e", 0.3829, 0.25, 0.3219], ["Cs", "2e", 0.4134, 0.25, 0.6368], ["Cs", "2e", 0.7482, 0.25, 0.2261], ["In", "2e", 0.8293, 0.25, 0.7225], ["P", "2e", 0.0753, 0.25, 0.7699], ["P", "2e", 0.6912, 0.25, 0.8781], ["P", "2e", 0.711, 0.25, 0.5156]]}}, "values": {"formation_energy_eV_per_atom": -0.516, "energy_above_hull_meV_per_atom": 0, "cohesive_energy_eV_per_atom": 2.31, "band_gap_eV": 1.42, "gap_is_direct": true, "least_direct_gap_eV": 1.42, "density_g_per_cm3": 4.52, "volume_Å3_per_atom": 36.93, "magnetic_order": "none", "dimensions_of_bonding": 3, "is_polar": false, "nearest_neighbours_Å": {"In–P": 2.51, "Cs–P": 3.5, "Cs–Cs": 3.56}, "neighbours": {"Cs1": "6 Cs at 3.59 to 4.48 Å, 6 P at 3.71 to 4.13 Å and 3 In (2 at 4.00 and 1 at 4.29 Å) [distorted CsP₆ trigonal prism]", "Cs2": "6 Cs (5 at 3.56 to 3.97 and 1 at 4.48 Å), 6 P at 3.71 to 4.16 Å and 3 In (2 at 4.06 and 1 at 4.30 Å) [distorted CsP₆ trigonal prism]", "Cs3": "4 P (1 at 3.50, 2 at 3.62 and 1 at 3.70 Å) and 1 Cs at 3.75 Å [CsP₄, with angles of 97, 113, 116 and 119°]", "Cs4": "5 P (1 at 3.60, 2 at 3.88 and 2 at 3.94 Å), 7 Cs at 3.68 to 4.15 Å and 2 In at 3.79 Å", "Cs5": "5 P at 3.64 to 3.95 Å and 4 Cs (1 at 3.68, 2 at 3.74 and 1 at 3.80 Å) [distorted CsP₅ trigonal bipyramid]", "Cs6": "4 P (2 at 3.57, 1 at 3.61 and 1 at 3.92 Å) and 2 Cs at 3.71 and 3.80 Å [CsP₄, with angles of 91, 96, 121 and 166°]", "In": "3 P (1 at 2.51, 1 at 2.53 and 1 at 2.56 Å) and 6 Cs (2 at 3.79, 2 at 4.00 and 2 at 4.06 Å) [InP₃ trigonal plane]", "P1, P2 and P3": "1 In at 2.51 to 2.56 Å and 10 Cs at 3.50 to 4.16 Å"}, "lowest_mixture_of_other_formulas": [{"formula": "Cs3InP2", "space_group": "P-1", "share_of_atoms": 0.6, "formation_energy_eV_per_atom": -0.544, "structure_is_from": "the Materials Project"}, {"formula": "Cs3P", "space_group": "P6_3cm", "share_of_atoms": 0.4, "formation_energy_eV_per_atom": -0.35, "structure_is_by_analogy": true}], "energy_above_that_mixture_meV_per_atom": -50}, "notes_on_the_results": {"notes": ["No moments survive from a start with parallel spins.", "The band gap is direct, at Γ."], "on_the_method": {"known_error": "On compounds with a large volume per atom in our tests, it missed measured formation enthalpies by 0.06 eV per atom and volumes by 1.7% on average. Its competing phases and elements may have used any of our builds. Put on one zero, their energies agreed within 0.13 meV per atom in nine of ten, but about one magnetic run in fifty ended in another state."}}, "run_times": {"relaxation_and_ground_state": ["The learned potential PET-MAD, first guess at the structure, which DFT may not use (20 atoms): 14 s on 4 vCPUs (AMD EPYC).", "r²SCAN+rVV10 single point (20 atoms, 18 k-points, spin-polarised): 7 s on 16 vCPUs (AMD EPYC).", "r²SCAN+rVV10 relaxation, 2 runs (20 atoms): 13 s (18 k-points, 7 steps) and 21 s (60 k-points, 2 steps) on 16 vCPUs.", "r²SCAN+rVV10 single point with band energies, 2 runs (20 atoms, 18 k-points): 5 s (bands at 10 k-points) and 21 s (bands at 46 k-points) on 16 vCPUs.", "Together these used 19 vCPU-minutes."]}}